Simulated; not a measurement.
{"formula": "PdRuF6", "space_group": "P-31c", "property": "Mössbauer parameters", "of": {"nucleus": "99Ru"}, "method": {"name": "r²SCAN", "program": "dft", "known_error": "In our tests its isomer shifts missed 11 measured ones by 0.06 mm/s on average, of a range of 1.9."}, "notes": ["The parameters are for atoms at rest. Velocities are for the γ ray of 89.4 keV. The coupling is eQVzz, for the excited level's tabulated quadrupole moment Q of +231 mb (Stone, IAEA, INDC(NDS)-0833, 2021).", "The hyperfine field rests on the calculated magnetic order, leaves out its orbital and dipolar parts, which can be as large, and isn't given as a value. In our tests on two oxides, with parallel spins, it was 0.9 and 2.9 times the measured one.", "The isomer shift is against Ru metal, from the density at the nucleus by a straight line that is fitted to the measured shifts of 11 sites. Four of those are complex ions, which we calculated in salts of our own choice. We haven't compared this nucleus's calculated couplings with measured ones.", "The gradients are those of the magnetic state, whose order, uneven filling of the orbitals or slight distortion can give a site a gradient or an asymmetry that the structure's symmetry forbids.", "The gradient at Ru depends on how its open d shell is filled, which spin–orbit coupling, left out here, can change. In our tests on four salts of Fe with nearly degenerate d orbitals, the splittings were mostly 1.6 to 3 times too large.", "The remaining notes are on the crystal's structure and ground state.", "r²SCAN can choose the wrong magnetic order, or give one to a crystal that really has none."], "caution": "The crystal's structure or ground state is in some doubt; see the notes after the results.", "structure": {"cell": {"a": 4.995, "c": 9.596}, "sites": [["Pd", "2c", "1/3", "2/3", 0.25], ["Ru", "2b", 0, 0, 0], ["F", "12i", 0.0125, 0.317, 0.6182]], "relaxed_in": "r²SCAN", "starting_structure": "a calculated one from the Alexandria database"}, "values": {"sites": {"Ru": {"isomer_shift_mm_per_s": -0.34, "quadrupole_coupling_mm_per_s": 1.49, "Vzz_1e21_V_per_m2": 19.2, "asymmetry": 0.7, "Vzz_axis": "at 24° to its shortest bond (to F)", "contact_hyperfine_field_T": null}}}, "ground_state": {"method": "r²SCAN", "program": "dft", "energy_above_hull_meV_per_atom": 7, "magnetic_order": "antiferromagnetic", "kind_of_order_is_decided_in_this_method": false}, "notes_on_the_results": {"notes": ["At Ru the calculation gives a contact hyperfine field of size 41.2 T.", "By Löwdin's projections, Ru's d orbitals hold 5.83 electrons, and dxy + dx²−y² − (dxz + dyz)/2 − dz² is +0.58, with z along the axis of Vzz. These counts move charge from anions to cations, so they compare only between sites with like neighbours, and to about 0.03 electron. A positive imbalance makes Vzz more positive, but uneven p orbitals, which aren't counted, often outweigh it.", "The remaining notes are on the crystal's structure and ground state.", "The crystal lies 7 meV per atom above another structure of this formula, one from Alexandria in space group R-3.", "The magnetic order is undecided, since the states that were compared may fill their orbitals differently.", "In its magnetic order, a distortion strains the crystal by up to 0.4% and shifts atoms by up to 0.05 Å, which is averaged out in the structure that is given.", "Without a U, the gap in r²SCAN of a compound with moments on an open d shell can be several times too narrow.", "The ground state leaves out spin–orbit coupling, which is strong on Ru, and can change or remove the moments, and with them the order and any gap."]}, "run_times": {"this_property": ["r²SCAN single point with electric field gradients (32 atoms, 128 k-points, spin-polarised): 43 s on 16 vCPUs (AMD EPYC).", "r²SCAN single point (32 atoms, 128 k-points, spin-polarised): 54 s on 16 vCPUs (AMD EPYC).", "Together these used 26 vCPU-minutes."]}}